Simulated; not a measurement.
{"formula": "SrCuAs", "space_group": "P6_3/mmc", "property": "surface energy and band edges", "of": {"face": "(1 0 -1 1)", "termination": "half a plane of Sr, with Cu at 0.28 Å beneath it as cut"}, "method": {"name": "r²SCAN on a slab, with HSE06 for the band edges that are marked so", "program": "dft", "known_error": "In our tests on ten faces, ionisation energies were on average 0.4 eV off in HSE06 and 0.8 in r²SCAN, and up to 1.1 and 1.7 too low (MgO), and seven faces' affinities 0.3 and 0.4 eV off on average, and up to 0.9 and 1.2; the surface energy is untested."}, "notes": ["Those differ slightly, which adds to the error of any difference between the runs, and can by itself fail a check.", "The cut leaves half of one plane on each side, and a face that ends in a whole plane can have very different values.", "The cut breaks 17.7 Sr–Cu (3.26 Å), 12.6 Sr–As (3.26 Å) and 5.1 Cu–As (2.45 Å) bonds per nm², for the two new faces together.", "The Sr–Cu pairs were taken for bonds by their distances alone. Here those atoms are at most weakly bonded to each other, so those pairs are better read as contacts.", "The slab is bare and stoichiometric. A learned potential (PET-OMat) chose its cut and starting positions, from which r²SCAN relaxed it, with its middle held. A reconstruction may have been missed."], "caution": "The crystal's structure or ground state is in some doubt; see the notes after the results.", "values": {"surface_energy_J_per_m2": 0.88, "ionisation_energy_eV": 2.11, "electron_affinity_eV": 2.01, "ionisation_energy_hse06_eV": 2.25, "electron_affinity_hse06_eV": 1.72, "gap_at_face_eV": 0.11, "tensile_surface_stress_averaged_over_directions_N_per_m": 0.0, "outer_atoms_move_out_from_slab_middle_A": {"Sr": -0.3}}, "structure": {"cell": {"a": 4.248, "c": 8.566}, "sites": [["Sr", "2a", 0, 0, 0], ["Cu", "2c", "1/3", "2/3", 0.25], ["As", "2d", "1/3", "2/3", 0.75]], "relaxed_in": "r²SCAN", "starting_structure": "a calculated one from the Materials Project", "slab": {"atoms": 84, "thickness_A": 23.7, "surface_cell": {"a": 8.5, "b": 9.56, "gamma": 77.2}}}, "ground_state": {"method": "r²SCAN", "program": "dft", "energy_above_hull_meV_per_atom": 0, "magnetic_order": "none"}, "notes_on_the_results": {"notes": ["The remaining notes are on the crystal's structure and ground state.", "In r²SCAN, a gap as narrow as this crystal's is often half the real one, or less."]}, "run_times": {"this_property": ["The learned potential PET-OMat, first guess at the structure, which DFT may not use (6 atoms): 7 s on 4 vCPUs (Intel Xeon).", "The learned potential PET-OMat, screening and relaxations of candidate slabs, 3 runs (at most 128 atoms): from 24 s (1 face) to 3.0 min (13 faces) on 16 vCPUs, summing to 3.9 min.", "r²SCAN relaxation in a fixed cell, 7 runs (cell with vacuum): from 23 s (24 atoms, 45 k-points, 3 steps) to 76 s (84 atoms, 9 k-points, 4 steps) on 16 vCPUs (AMD EPYC), summing to 5.6 min.", "r²SCAN single point, 8 runs: from 23 s (12 atoms, 832 k-points) to 4.1 min (42 atoms, 78 k-points, cell with vacuum) on 16 vCPUs, summing to 9.9 min.", "r²SCAN single point, 5 runs: from 18 s (6 atoms, 210 k-points) to 93 s (6 atoms, 1,560 k-points) on 4 vCPUs (AMD EPYC), summing to 3.5 min.", "r²SCAN single point with band energies, 2 runs (cell with vacuum): 76 s (42 atoms, 21 k-points, bands at 21 k-points) and 3.2 min (84 atoms, 12 k-points, bands at 17 k-points) on 16 vCPUs (AMD EPYC).", "r²SCAN single point with band energies (6 atoms, 196 k-points, bands at 1 k-point): 8 s on 4 vCPUs (AMD EPYC).", "HSE06 single point with band energies, 2 runs (6 atoms, 196 k-points): 26 s (bands at 1 k-point) and 28 s (bands at 3 k-points) on 16 vCPUs (AMD EPYC).", "HSE06 single point, 2 runs (cell with vacuum): 9.0 min (24 atoms, 15 k-points) and 32 min (30 atoms, 8 k-points) on 16 vCPUs (AMD EPYC).", "HSE06 single point (60 atoms, 4 k-points, cell with vacuum): 3.6 h on 32 vCPUs (AMD EPYC).", "r²SCAN single point, 2 runs (104 k-points, cell with vacuum): 1.9 min (24 atoms) and 2.5 min (36 atoms) on 16 vCPUs (AMD EPYC).", "r²SCAN single point (24 atoms, 15 k-points, cell with vacuum): 67 s on 4 vCPUs (AMD EPYC).", "Together these used 135 vCPU-hours.", "These runs were for 4 cuts of its faces together."]}}